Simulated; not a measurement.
{"formula": "Mg3Cu2Zn", "space_group": "P4/mmm", "property": "electric field gradients and quadrupole couplings", "method": {"name": "r²SCAN", "program": "dft", "known_error": "In our tests on 74 crystals, 83 quadrupole couplings of various elements lay typically 10% from the measured ones, and within 25% four times in five, though small ones can be far off."}, "notes": ["The gradients are for atoms at rest. Vzz is the tensor's principal value of largest size. A coupling is the size of eQVzz/h, for the isotope's tabulated quadrupole moment Q (Stone, IAEA, INDC(NDS)-0833, 2021). A site's number counts its element's sites in the structure's order."], "caution": "Some of these results are doubtful; see the notes after them.", "structure": {"cell": {"a": 3.15, "c": 9.587}, "sites": [["Mg", "1a", 0, 0, 0], ["Mg", "2g", 0, 0, 0.3206], ["Cu", "2h", 0.5, 0.5, 0.1595], ["Zn", "1d", 0.5, 0.5, 0.5]], "relaxed_in": "r²SCAN", "starting_structure": "a guess, made by putting other elements into a known structure and scaling its cell"}, "values": {"sites": {"Mg1": {"Vzz_1e21_V_per_m2": 0.09, "asymmetry": 0.0, "isotope": "25Mg", "quadrupole_coupling_size_MHz": 0.453, "highest_NQR_line_MHz": 0.136}, "Mg2": {"Vzz_1e21_V_per_m2": 0.05, "asymmetry": 0.0, "isotope": "25Mg", "quadrupole_coupling_size_MHz": 0.238, "highest_NQR_line_MHz": 0.071}, "Cu": {"Vzz_1e21_V_per_m2": 0.22, "asymmetry": 0.0, "Vzz_axis": "along c", "isotope": "63Cu", "quadrupole_coupling_size_MHz": 1.15, "highest_NQR_line_MHz": 0.573}, "Zn": {"Vzz_1e21_V_per_m2": -0.4, "asymmetry": 0.0, "isotope": "67Zn", "quadrupole_coupling_size_MHz": 1.19, "highest_NQR_line_MHz": 0.356}}}, "ground_state": {"method": "r²SCAN", "program": "dft", "energy_above_hull_meV_per_atom": 82, "magnetic_order": "none"}, "notes_on_the_results": {"notes": ["At Cu, a coarser mesh of k-points changes the gradient by 22%.", "By Löwdin's projections, Cu's d orbitals hold 9.86 electrons, and dxy + dx²−y² − (dxz + dyz)/2 − dz² is 0.00, with z along the axis of Vzz. These counts move charge from anions to cations, so they compare only between sites with like neighbours, and to about 0.03 electron. A positive imbalance makes Vzz more positive, but uneven p orbitals, which aren't counted, often outweigh it.", "At Mg1, Mg2 and Zn, a coarser mesh of k-points may change the gradient by up to a quarter, or by 0.04 × 10²¹ V/m² where it is small."]}, "run_times": {"this_property": ["r²SCAN single point with electric field gradients (6 atoms, 3,888 k-points): 9 s on 16 vCPUs (AMD EPYC).", "r²SCAN single point with electric field gradients (6 atoms, 1,960 k-points): 15 s on 4 vCPUs (AMD EPYC).", "r²SCAN single point (6 atoms, 968 k-points): 12 s on 4 vCPUs (AMD EPYC).", "Together these used 4.2 vCPU-minutes."]}}